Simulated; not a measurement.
{"step": "SiH2I* → SiHI* + H*", "face": "NiSi(010)", "about": "Part of a network of reactions for the thermal atomic layer deposition of NiSi on itself. The slab was cut from the crystal at rev-vdW-DF2's lattice (a = 5.156, b = 3.364, c = 5.600 Å), and is 6.7 Å thick, with its lowest 40% of atoms held and Ni and Si outermost. In rev-vdW-DF2 its surface energy is 16% above that of the lowest face that was tried, (111), at chemical potentials midway between those of the film's equilibria with its two neighbouring solids. In rev-vdW-DF2's tests of this slab with Cl, CO and an adatom, a finer k-mesh than the energies' moved an energy of adsorption by up to 0.01 eV (0.9%), a wider cell (where the site was the same) by 0.05 eV (3.9%), and more held layers by 0.03 eV (2.3%), where the percentages are of those energies' mean size. Large adsorbates in the wide cell also shift the top atoms sideways, by up to 0.5 Å, which those tests don't cover. ", "method": "Plane-wave PAW DFT in our DFT code. rev-vdW-DF2 made the structures and vibrations, from starts that learned potentials proposed, and r²SCAN+rVV10, optB88-vdW and RPBE are single points on those structures. optB88-vdW is close kin to rev-vdW-DF2, so their agreement shows little, and RPBE has no dispersion, so it binds large fragments too weakly. A star marks what is adsorbed. Each fragment is alone in its cell on a clean face, where a film that grows is crowded and rough. Energies are electronic, with no zero-point energy unless they say so. The slab is Ni40Si40, with its lowest 32 atoms held, in a cell of 1.16 nm² by 22.5 Å, with a dipole correction. Its k-mesh is 2×2 shifted for structures and 3×3 shifted for energies, which are extrapolated from a Gaussian smearing of 0.2 eV. Each energy had a search for lower electronic states. rev-vdW-DF2's also tested for a magnet, and the other methods have spin only where it found one. Wavenumbers are with the slab held still, so by the reduced mass the stretch of a bond to one of its atoms is too low, by up to about half where that atom is much the lighter. Reactants and products are each at their lowest found, and apart, from runs that aren't among those timed here. Atoms count as bonded within 1.22 times the sum of their covalent radii plus 0.1 Å, and hollows of different stacking aren't told apart.", "search": "The learned potential PET-MAD began 18 scans and 40 guesses with the bonds half made, and refined the lowest, which it also tried at 24 other places. Another learned potential climbed from 32 copies of the lowest tops. DFT tried 2 of the lowest paths, and a lower one may exist. Moves between sites and conformers are taken to be faster than the step. One calculator jumped between all these structures, which is the likely cause of any warning on its trajectory's energy.", "known_errors": ["Against 15 barriers of small molecules on Ru, Rh, Ir and NiAl, derived from measurements (three are those of functionals that match molecular beams, one of them RPBE), the mean absolute error was 0.41 eV (46% of the mean size) in rev-vdW-DF2, 0.50 (55%) in r²SCAN+rVV10, 0.35 (39%) in optB88-vdW and 0.16 (18%) in RPBE. On average rev-vdW-DF2 put the 7 from the gas 0.56 eV (77%) too low, the 5 splittings on the surface 0.29 eV (31%) too low and the 3 recombinations 0.28 eV (22%) too high. In rev-vdW-DF2, 29 differences between them of over 0.2 eV (0.87 on average) were 58% off, and 86% had the right sign. So rev-vdW-DF2 missed our pass mark (0.2 eV and 25%, with differences under 50% off and 85% right in sign). RPBE met it. Trends between faces are barely tested. No measured case had a halogen, a precursor or a large ligand, or was on Mo or a silicide.", "A random 162 steps were searched again on PET-MAD alone, about three times as hard and from another seed. In rev-vdW-DF2 its top was over 0.1 eV lower (about 14% of a typical barrier) in 24, and that much higher in 11. Only 10 of the lower ones were converged saddles that lead to the products, and those were at most 0.5 eV lower.", "As a test of the program alone, VASP made r²SCAN+rVV10 single points on the same structures for 1099 steps of smaller fragments without spin. Its barriers differed from our DFT code's by a mean 0.004 eV (0.6% of their mean size), and by at most 0.03."], "outcome": "The top is a saddle that was converged on DFT's forces, with a negative curvature along its mode. DFT relaxations from its two sides gave the structures before and after it. Those could stop at 0.05 eV/Å, so either may be a shelf and no true minimum.", "top_above_the_reactants_eV": {"rev-vdW-DF2": 0.34, "r²SCAN+rVV10": 0.28, "optB88-vdW": 0.45, "RPBE": 0.37, "range": "0.17 eV, 47% of their mean size (0.17 eV without RPBE)"}, "reaction_energy_eV": {"rev-vdW-DF2": -0.69, "r²SCAN+rVV10": -0.87, "optB88-vdW": -0.63, "RPBE": -0.63, "range": "0.24 eV, 34% of their mean size (0.24 eV without RPBE)", "signs": "agree"}, "rates": {"about": "By transition-state theory, at kT/h over the highest in free energy of the top and the two sides, with no tunnelling, diffusion or count of equivalent paths. Where two fragments meet, a constant is per site, and is to be multiplied by both coverages. The adsorbate's atoms vibrate harmonically on a rigid slab, with imaginary modes and those under 50 cm⁻¹ raised to that, which understates the entropy of what is loosely bound.", "°C": [200, 300, 400], "forward": {"rev-vdW-DF2_zero_point_change_to_the_top_eV": -0.08, "rev-vdW-DF2_prefactor_over_the_top_at_300_°C_per_s": "3.7e+12", "log10_rate_constant_per_s": {"rev-vdW-DF2": [9.8, 10.3, 10.7], "r²SCAN+rVV10": [10.4, 10.8, 11.1], "optB88-vdW": [8.5, 9.3, 9.8], "RPBE": [9.3, 9.9, 10.4], "range": [1.9, 1.5, 1.3], "range_without_RPBE": [1.9, 1.5, 1.3]}}, "backward": {"rev-vdW-DF2_zero_point_change_to_the_top_eV": -0.06, "rev-vdW-DF2_prefactor_over_the_top_at_300_°C_per_s": "1.1e+13", "log10_rate_constant_per_s": {"rev-vdW-DF2": [2.7, 4.6, 5.9], "r²SCAN+rVV10": [1.4, 3.5, 5.0], "optB88-vdW": [2.1, 4.1, 5.5], "RPBE": [3.0, 4.8, 6.0], "range": [1.6, 1.3, 1.0], "range_without_RPBE": [1.3, 1.1, 0.9]}}}, "in_rev-vdW-DF2": {"apart": {"SiH2I*": "Si to 1 Si; I to 1 Ni", "H*": "H to 1 Si", "SiHI*": "Si to 2 Si; I to 1 Ni"}, "along_the_path": {"before": {"eV_against_the_top_on_the_structures_mesh": -0.23, "parting_Si1–H2_Å": 1.6, "bonded": "Si to 1 Ni and 1 Si; H to 1 Ni; I to 1 Si"}, "top": {"eV_against_the_top_on_the_structures_mesh": 0.0, "parting_Si1–H2_Å": 2.13, "bonded": "Si to 1 Ni and 1 Si; H to 1 Ni; I to 1 Si"}, "after": {"eV_against_the_top_on_the_structures_mesh": -0.04, "parting_Si1–H2_Å": 2.52, "bonded": "Si to 1 Ni and 1 Si; H to 2 Ni; I to 1 Si"}}, "at_the_top": {"bonds_to_the_slab_Å": {"Si1–Ni(s)": [2.23], "Si1–Si(s)": [2.26], "H2–Ni(s)": [1.55], "I4–Si(s)": [2.82]}, "own_bonds_Å": {"Si1–H3": 1.5, "Si1–I4": 2.59}, "bader_charge_e": -0.12, "bader_charges_e": {"Si1": 1.04, "H2": -0.18, "H3": -0.61, "I4": -0.38}, "work_function_eV": {"clean": 5.01, "with_it": 4.65}, "d_band_centre_of_the_bonded_atoms_when_clean_eV": -1.77, "largest_move_of_a_slab_atom_Å": 0.29, "wavenumbers_cm-1": "550i 35 54 73 223 236 357 463 539 620 1617 2115", "structure_Å": "Si1 0.00 0.00 1.93; H2 -0.79 1.81 1.15; H3 -0.54 -0.48 3.24; I4 1.99 1.48 2.69; Si(s) 0.57 -1.09 0.04; Ni(s) -1.09 0.70 0.11; Si(s) 2.72 1.56 -0.03"}}, "run_times": ["a search for a fragment's poses with the learned potential PET-MAD (84 atoms): 262 s on 16 vCPUs (Intel Xeon).", "a search for a step's saddles with the learned potential PET-MAD (84 atoms): 1,099 s on 16 vCPUs (AMD EPYC).", "rev-vdW-DF2 search for a saddle and its ends in our DFT code, with the learned potential PET-MAD choosing the steps, 2 runs (84 atoms): 399 to 900 s each on 16 vCPUs (AMD EPYC, Intel Xeon).", "rev-vdW-DF2 relaxation of a slab in our DFT code (80 atoms): 40 s on 16 vCPUs (Intel Xeon).", "rev-vdW-DF2 single point on a slab in our DFT code, with a search for lower electronic states, 3 runs (80 to 84 atoms): 25 to 340 s each on 16 vCPUs (AMD EPYC, Intel Xeon).", "r²SCAN+rVV10 single point on a slab in our DFT code, with a search for lower electronic states, 2 runs (80 to 84 atoms): 227 to 243 s each on 16 vCPUs (Intel Xeon).", "optB88-vdW single point on a slab in our DFT code, with a search for lower electronic states, 2 runs (80 to 84 atoms): 48 to 70 s each on 16 vCPUs (Intel Xeon).", "RPBE single point on a slab in our DFT code, with a search for lower electronic states, 2 runs (80 to 84 atoms): 28 to 72 s each on 16 vCPUs (AMD EPYC, Intel Xeon).", "searches for saddles and their ends with a learned potential, and not DFT (84 atoms): 19 s on one shared H100.", "rev-vdW-DF2 force constants of an adsorbate by finite differences in our DFT code (84 atoms): 308 s on 16 vCPUs (AMD EPYC)."]}